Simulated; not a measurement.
{"formula": "Ba3SrY2Sb2O12", "space_group": "R3", "property": "Seebeck coefficient against doping and temperature", "of": {"carriers": "electrons"}, "method": {"name": "Boltzmann equation at a constant relaxation time, on HSE06's bands with spin–orbit coupling, as our own script fitted them to its levels and r²SCAN's", "program": "The DFT code and BoltzTraP2 26.3.1", "known_error": "In our only tests with gaps over 1 eV in r²SCAN, on three oxides and TiCoSb, whose gaps reach 2.2 eV, it fell short of all 14 measured coefficients, typically by a third. Our checks add no k-points between the lines that a note describes, so a value can occasionally be off by several times what they show, above all where many bands cross near an edge, as in a supercell."}, "notes": ["Each mass is that of one parabolic band with as many electrons and the same conductivity or Seebeck coefficient.", "The values without an axis are for grains of all orientations side by side.", "While one sign of carrier conducts, the coefficient depends on how the relaxation time changes with energy, and not on its length. The second set of values has scattering in proportion to the density of states, which in doped crystals missed measurements by more, nearly always falling short, and sometimes had the wrong sign.", "Doping only moves the Fermi level in the static crystal's bands, which is crude at 10²¹ per cm³. Phonon drag and polarons are left out, and whether the crystal can be so doped or so heated isn't calculated.", "The remaining notes are on the crystal's structure and ground state.", "The gap in r²SCAN is typically 20 to 30% too narrow, by our tests."], "values": {"net_doping_per_cm3": [1e+18, 1e+19, 1e+20, 1e+21], "seebeck_coefficient_microvolt_per_K": {"300 K": [-378, -190, -58, -38], "600 K": [-474, -280, -124, -71], "900 K": [-550, -355, -188, -92]}, "seebeck_coefficient_with_scattering_by_density_of_states_microvolt_per_K": {"300 K": [-333, -149, -30, -10], "600 K": [-417, -224, -57, -6], "900 K": [-468, -272, -91, -2]}, "seebeck_coefficient_by_axis_microvolt_per_K": {"a": {"300 K": [-378, -190, -58, -39], "600 K": [-474, -280, -124, -72], "900 K": [-550, -356, -189, -94]}, "c": {"300 K": [-378, -190, -58, -37], "600 K": [-474, -280, -123, -69], "900 K": [-549, -354, -186, -90]}}, "conductivity_over_relaxation_time_1e18_per_ohm_m_s": {"300 K": [0.067, 0.67, 6.2, 44], "600 K": [0.064, 0.64, 5.9, 43], "900 K": [0.059, 0.59, 5.5, 40]}, "conductivity_over_relaxation_time_by_axis_1e18_per_ohm_m_s": {"a": {"300 K": [0.067, 0.66, 6.1, 44], "600 K": [0.063, 0.63, 5.8, 43], "900 K": [0.059, 0.58, 5.4, 40]}, "c": {"300 K": [0.069, 0.69, 6.3, 45], "600 K": [0.066, 0.65, 6.1, 43], "900 K": [0.061, 0.6, 5.6, 40]}}, "fermi_level_above_the_conduction_band_bottom_eV": {"300 K": [-0.05, 0.02, 0.18, 0.48], "600 K": [-0.15, -0.03, 0.16, 0.47], "900 K": [-0.29, -0.1, 0.12, 0.44]}, "conductivity_mass_in_electron_masses": {"300 K": [0.42, 0.42, 0.46, 0.63], "600 K": [0.44, 0.44, 0.48, 0.66], "900 K": [0.47, 0.48, 0.51, 0.71]}, "seebeck_mass_in_electron_masses": {"300 K": [0.41, 0.41, 0.42, 1.3], "600 K": [0.43, 0.43, 0.51, 1.2], "900 K": [0.52, 0.52, 0.62, 1.1]}, "highest_power_factor_over_relaxation_time_1e10_W_per_m_K2_s": {"300 K": 6.7, "600 K": 22, "900 K": 36}, "doping_at_that_power_factor_per_cm3": {"300 K": 7e+20, "600 K": 8e+20, "900 K": 7e+20}, "seebeck_coefficient_at_that_power_factor_microvolt_per_K": {"300 K": -45, "600 K": -78, "900 K": -107}, "with_a_coefficient_of_at_least_100_microvolt_per_K": {"highest_power_factor_over_relaxation_time_1e10_W_per_m_K2_s": {"300 K": 2.6, "600 K": 15}, "doping_at_that_power_factor_per_cm3": {"300 K": 2e+19, "600 K": 3e+20}, "seebeck_coefficient_at_that_power_factor_microvolt_per_K": {"300 K": -136, "600 K": -100}}, "gap_of_these_bands_eV": 5.72}, "structure": {"cell": {"a": 5.944, "c": 28.988}, "sites": [["Ba", "3a", 0, 0, 0], ["Ba", "3a", 0, 0, 0.2497], ["Ba", "3a", 0, 0, 0.4997], ["Sr", "3a", 0, 0, 0.7484], ["Y", "3a", 0, 0, 0.3754], ["Y", "3a", 0, 0, 0.874], ["Sb", "3a", 0, 0, 0.1241], ["Sb", "3a", 0, 0, 0.6252], ["O", "9b", 0.0187, 0.5349, 0.2522], ["O", "9b", 0.0213, 0.5629, 0.7515], ["O", "9b", 0.1404, 0.3517, 0.8301], ["O", "9b", 0.1499, 0.3545, 0.3319]], "relaxed_in": "r²SCAN", "starting_structure": "a calculated one from the Materials Project"}, "ground_state": {"method": "r²SCAN", "program": "dft", "energy_above_hull_meV_per_atom": 9, "magnetic_order": "none"}, "notes_on_the_results": {"notes": ["The bands are r²SCAN's, corrected by a fit to HSE06's own levels at 40 k-points. Near the edges the fit misses a point that is left out of it by about 2 meV, on average.", "The bands have a gap of 5.72 eV, against a gap of 4.76 eV in r²SCAN with spin–orbit coupling.", "Within 0.3 eV of their bottom, the conduction bands have minima at Γ (one valley).", "The sums count the calculated bands' states within 1.2 eV of the band edges, with BoltzTraP2's limit on the Fermi function's argument (fd._FD_XMAX) set to 60. For the second set, our script finds the mean squared velocity at each energy in bins of 0.005 meV, on up to eight randomly shifted k-meshes.", "BoltzTraP2 interpolated the bands from 2,612 k-points that symmetry leaves distinct, and misses further points near the edges by about 1 meV. The crystal's lattice planes lie up to 9.7 Å apart, so each k-point near a band edge was put on a line of 16 across the zone, at right angles to those planes. As a check, the sums were repeated with lines of half as many, and with a Fourier series that is smoother from one line to the next, each time with other random shifts. That changes the given tables of Seebeck coefficients and conductivities by 1% or less, with a coefficient's size taken as at least 86 μV/K and at most 500.", "The highest power factor is sought among the dopings of 10¹⁷ to 10²¹ per cm³ that give the coefficient the carriers' own sign, and leave the Fermi level within 0.5 eV of the gap. At 300 and 600 K its coefficient is under 100 μV/K in size, so the carriers' own conduction of heat would leave a poor thermoelectric.", "The remaining notes are on the crystal's structure and ground state.", "The crystal's relaxation began in space group P1 with 20 atoms in the primitive cell, and ended within 0.03 Å of the higher symmetry of space group R3."]}, "run_times": {"this_property": ["r²SCAN+SOC single point with band energies, 9 runs (20 atoms, 32 k-points): from 46 s (bands at 10 k-points) to 2.5 min (bands at 74 k-points) on 16 vCPUs (Intel Xeon), summing to 15 min.", "Gaussian-process model of a hybrid's correction to the bands, 3 runs: 4 to 5 s each on 4 vCPUs (Intel Xeon), summing to 13 s.", "HSE06+SOC single point with band energies, 3 runs (20 atoms, 18 k-points, light settings): from 2.8 min (bands at 9 k-points) to 4.2 min (bands at 12 k-points) on 32 vCPUs (Intel Xeon), summing to 11 min.", "r²SCAN+SOC single point with band energies, 25 runs (20 atoms, 32 k-points): from 2.1 min to 8.8 min (both of those: bands at 88 k-points) on 16 vCPUs (Intel Xeon), summing to 1.8 h.", "BoltzTraP2, band interpolation and Boltzmann transport, 3 runs (20 atoms, 40 bands): from 1.9 min (1,308 irreducible k-points) to 2.4 min (2,612 irreducible k-points) on 4 vCPUs (AMD EPYC), summing to 6.6 min.", "BoltzTraP2, band interpolation and search for valleys (20 atoms, 40 bands, 427 irreducible k-points): 13 s on 4 vCPUs (AMD EPYC).", "Together these used 39 vCPU-hours."]}}